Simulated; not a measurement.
{"formula": "Cu7Ag", "space_group": "Fm-3m", "property": "surface energy and work function", "of": {"face": "(1 1 0)", "termination": "half a plane of Cu, with Cu3Ag at 1.29 Å beneath it as cut"}, "method": {"name": "r²SCAN on a slab", "program": "dft", "known_error": "In our r²SCAN tests, work functions were 0.2 eV too low on average and up to 0.7 (37 faces of 16 crystals), and five elements' mean surface energies within 21% of measurement; compounds' are untested."}, "notes": ["The surface stress is rough: in our test on one face of a metal, it went from 0.8 to 1.9 N/m with the mesh and the thickness.", "The cut leaves half of one plane on each side, and a face that ends in a whole plane can have very different values.", "The cut breaks 47.6 Cu–Cu (2.59 Å) and 15.9 Cu–Ag (2.59 Å) bonds per nm², for the two new faces together.", "The slab is bare and stoichiometric. A learned potential (PET-OMat) chose its cut and starting positions, from which r²SCAN relaxed it. A reconstruction may have been missed, and no other thickness was tried."], "values": {"surface_energy_J_per_m2": 1.58, "work_function_eV": 4.48, "tensile_surface_stress_averaged_over_directions_N_per_m": 1.8, "outer_atoms_move_out_from_slab_middle_A": {"Cu": -0.25}}, "structure": {"cell": {"a": 7.315}, "sites": [["Cu", "4a", 0, 0, 0], ["Cu", "24d", 0, 0.25, 0.25], ["Ag", "4b", 0.5, 0.5, 0.5]], "relaxed_in": "r²SCAN", "starting_structure": "an ordered model of a disordered alloy, made by putting other elements into a structure from the Materials Project or the Crystallography Open Database and relaxing it with the learned potential PET-OMat", "slab": {"atoms": 32, "thickness_A": 10.3, "surface_cell": {"a": 5.17, "b": 7.31, "gamma": 90.0}}}, "ground_state": {"method": "r²SCAN", "program": "dft", "energy_above_hull_meV_per_atom": 71, "magnetic_order": "none"}, "notes_on_the_results": {"notes": ["Another cut of this face gives 1.61 J/m², as the mean of its two sides.", "The remaining notes are on the crystal's structure and ground state.", "Another structure of this formula, one from OQMD in space group Pmmm, lies 20 meV per atom below the crystal."]}, "run_times": {"this_property": ["The learned potential PET-OMat, first guess at the structure, which DFT may not use (8 atoms): 7 s on 4 vCPUs (Intel Xeon).", "The learned potential PET-OMat, screening and relaxations of candidate slabs, 3 runs (at most 112 atoms): from 27 s (1 face) to 89 s (7 faces) on 16 vCPUs, summing to 2.4 min.", "r²SCAN relaxation in a fixed cell, 2 runs (24 atoms, 49 k-points, cell with vacuum): 45 s (4 steps) and 46 s (6 steps) on 4 vCPUs (AMD EPYC).", "r²SCAN relaxation in a fixed cell, 2 runs (32 atoms, 35 k-points, cell with vacuum, 4 steps): 27 to 48 s each on 16 vCPUs (AMD EPYC).", "r²SCAN single point, 5 runs: from 43 s (8 atoms, 1,936 k-points) to 4.5 min (8 atoms, 2,288 k-points) on 4 vCPUs, summing to 8.5 min.", "r²SCAN single point, 2 runs (32 atoms, 88 k-points, cell with vacuum): 61 to 78 s each on 16 vCPUs (AMD EPYC).", "Together these used 2.3 vCPU-hours.", "These runs were for 4 cuts of its faces together."]}}